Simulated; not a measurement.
{"formula": "In3TaO7", "space_group": "P-1", "property": "refractive index and optical absorption", "method": {"name": "r²SCAN by independent particles, moved to HSE06's gap, without excitons, local fields, phonons or spin–orbit coupling", "program": "dft", "known_error": "In our tests on 54 crystals with direct gaps over 1.2 eV, it missed the refractive index measured below the gap by 3% on average, while Abbe numbers were about a quarter too high, and absorption near the edge was often only half the measured."}, "notes": ["The onsets share the error of HSE06's gap. In our tests on 25 oxides of early transition metals to which it gave 2 to 4 eV, HSE06 missed the measured gap, mostly an edge of absorption, by 0.4 eV on average, and was usually too wide.", "The remaining notes are on the crystal's structure and ground state.", "The gap of an oxide of Zn, Cd, In or tetravalent Sn in r²SCAN is often half the real one."], "caution": "The crystal's structure or ground state is in some doubt; see the notes after the results.", "values": {"refractive_index_at_long_wavelengths": 2.11, "electronic_permittivity": 4.43, "refractive_index_at_589_nm": 2.17, "refractive_index_at_589_nm_by_polarisation": {"at 37° from c": 2.11, "at 47° from b": 2.17, "at 34° from a": 2.22}, "birefringence_at_long_wavelengths": 0.092, "birefringence_at_589_nm": 0.102, "abbe_number": 23, "onset_of_direct_absorption_at_1_per_μm_eV": 3.49, "onset_above_band_gap_eV": 0.39, "onset_of_direct_absorption_at_10_per_μm_eV": 4.48, "direct_absorption_at_589_nm_per_μm": 0, "efficiency_of_an_ideal_solar_cell_0.5_μm_thick_by_direct_absorption_percent": 1.5}, "structure": {"cell": {"a": 6.223, "b": 6.208, "c": 7.402, "alpha": 89.04, "beta": 73.77, "gamma": 81.52}, "sites": [["In", "2i", 0.0059, 0.536, 0.2541], ["In", "2i", 0.4524, 0.2628, 0.8995], ["In", "2i", 0.468, 0.2737, 0.3813], ["Ta", "1a", 0, 0, 0], ["Ta", "1b", 0, 0, 0.5], ["O", "2i", 0.0533, 0.9033, 0.2358], ["O", "2i", 0.0576, 0.2922, 0.0301], ["O", "2i", 0.0913, 0.2907, 0.4412], ["O", "2i", 0.3195, 0.901, 0.4732], ["O", "2i", 0.3409, 0.4368, 0.6693], ["O", "2i", 0.3558, 0.4787, 0.1609], ["O", "2i", 0.3571, 0.933, 0.8883]], "relaxed_in": "r²SCAN", "starting_structure": "a calculated one from the Alexandria database"}, "ground_state": {"method": "r²SCAN", "program": "dft", "energy_above_hull_meV_per_atom": 99, "magnetic_order": "none"}, "notes_on_the_results": {"notes": ["Every transition is moved up by 0.94 eV, which makes the least direct gap 3.10 eV, as in HSE06. That is also its band gap.", "The transition across r²SCAN's least direct gap, at Γ, is weak: its Kane energy 2|p|²/m is 0.14 eV, as a mean over polarisations. The first transition at that point whose mean Kane energy is 1 eV or more lies 0.80 eV higher.", "Direct absorption that is under 1 per μm, but can still matter in a thick piece, begins at the least direct gap of 3.10 eV.", "Some polarisation reaches 1 per μm at 3.33 eV, and at 3.87 eV all of them do, a spread of 0.54 eV. The first polarisation lies at 50° from a and the last at 22° from c, 80° apart.", "Up to 10 eV, the mean ε₂, smoothed, has a peak of 6.0 at 6.1 eV.", "Sunlight (AM1.5G) offers 1.4 mA/cm² above the band gap of 3.10 eV, of which a film 500 nm thick on a mirror, with no reflection at its front, absorbs 0.6. With only the radiative loss of a perfect absorber with that gap, a film's efficiency would be 1.5%.", "The remaining notes are on the crystal's structure and ground state.", "Learned potentials relaxed some other structures of this formula and put them higher, and DFT didn't calculate them, so one may still be lower."]}, "run_times": {"this_property": ["HSE06 single point with band energies (22 atoms, 45 k-points, bands at 9 k-points): 63 s on 16 vCPUs (AMD EPYC).", "r²SCAN single point with independent-particle optics, 2 runs (22 atoms, 72 k-points): 16 s (1 k-point for the optics, 41 empty bands) and 4.2 min (71 empty bands) on 16 vCPUs (AMD EPYC).", "Together these used 88 vCPU-minutes."]}}